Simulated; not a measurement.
{"formula": "CaPo", "space_group": "Fm-3m", "property": "dielectric response", "method": {"name": "r²SCAN perturbation theory for the field, and r²SCAN+rVV10 finite displacements for the vibrations, at 0 K", "program": "dft", "known_error": "In our tests against measurements, in r²SCAN, electronic permittivities of main-group and closed-shell compounds were typically 4% too high (65 crystals), and static ones under 20 were 4% off (85, mostly measured at room temperature), but no tested crystal had Po."}, "notes": ["The indices and the reflectance, at normal incidence, hold well below the gap and above the vibrations, and the polarisability is by Clausius and Mossotti's relation.", "The listed frequencies are harmonic, at Γ and transverse, with each degenerate set given once. Stability away from Γ wasn't calculated.", "The values leave out spin–orbit coupling.", "The remaining notes are on the crystal's structure and ground state.", "Nearly all the compounds of Po from which the hull is built are copies of like elements' compounds, so a missing competing phase is likelier than usual.", "Without spin–orbit coupling, the gap in r²SCAN+rVV10 of a compound of Pb, Bi or Po can be far wider than the real one, as it is in PbTe and Bi₂Te₃.", "With spin–orbit coupling a gap in r²SCAN+rVV10 is usually too narrow, so it needn't be nearer the real one than the gap without."], "structure": {"cell": {"a": 6.502}, "sites": [["Ca", "4a", 0, 0, 0], ["Po", "4b", 0.5, 0.5, 0.5]], "relaxed_in": "r²SCAN+rVV10", "starting_structure": "a calculated one from the Materials Cloud three-dimensional crystals database, as copied in the data set Massive Atomic Diversity"}, "values": {"static_permittivity": 12.3, "electronic_permittivity": 6.84, "ionic_permittivity": 5.41, "refractive_index": 2.62, "principal_refractive_indices": [2.616, 2.616, 2.616], "birefringence": 0.0, "reflectance_below_the_gap": 0.2, "electronic_polarisability_Å3_per_formula_unit": 10.8, "static_permittivity_tensor": [[12.3, 0, 0], [0, 12.3, 0], [0, 0, 12.3]], "electronic_permittivity_tensor": [[6.84, 0, 0], [0, 6.84, 0], [0, 0, 6.84]], "born_charges_e": [{"site": "Ca", "mean": 2.37}, {"site": "Po", "mean": -2.37}], "infrared_active_frequencies_cm-1": [149], "permittivity_that_each_adds": [5.41], "other_optical_frequencies_cm-1": [], "highest_polar_longitudinal_frequency_cm-1": 199}, "ground_state": {"method": "r²SCAN+rVV10", "program": "dft", "energy_above_hull_meV_per_atom": 0, "magnetic_order": "none"}, "notes_on_the_results": {"notes": ["The ions' part of the static permittivity comes from the vibration at 149 cm⁻¹, whose kinetic energy is 84% Ca and 16% Po.", "The structure's symmetry forbids piezoelectricity."]}, "run_times": {"this_property": ["r²SCAN+rVV10 finite-difference Γ-point phonons with their ground state (2 atoms, 6×6×6 k-mesh): 22 s on 4 vCPUs (AMD EPYC).", "r²SCAN DFPT permittivity and Born charges with their ground state (2 atoms, 6×6×6 k-mesh, 6×6×6 k-mesh for the field's response in a reduced basis, 10×10×10 k-mesh for the sum of the electric susceptibility): 32 s on 4 vCPUs (AMD EPYC).", "Together these used 3.6 vCPU-minutes."]}}